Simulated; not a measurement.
{"material": "amorphous Mg₀.₆Sc₀.₄O₁.₂ on GaN", "family": "amorphous insulators on GaN and silicon carbide", "design": {"channel": "GaN", "host": "Mg", "guest": "Sc", "share": 0.4, "nitrogen": 0}, "what": "one cell of amorphous Mg₀.₆Sc₀.₄O₁.₂", "formula": "Mg33Sc22O66", "method": "Quenched from the melt with the learned potential PET-MAD, which also gave the vibrations, and relaxed with its cell in r²SCAN (our DFT code). The gap with vibrations is from one snapshot, so its difference from the gap at rest is noisy. A gap is at Γ. It passes over one filled level for every 20 anions, and up to as many empty ones that are spread over fewer than ten atoms. The optical permittivity is from r²SCAN in VASP.", "check_against_measurements": {"summary": "Barriers for holes were compared with 18 photoemission values from three groups, mostly of simple oxides on GaN. A change of insulator within one group's values was 0.63 eV off, against 1.03 eV for predicting no change, but among the metal oxides alone it was hardly better than predicting no change. Barriers for electrons failed the same check (1.6 eV off, no better than no change), and oxynitrides, the interface's own dipole and the other properties are unchecked.", "properties": {"barrier for holes": {"bar": "missed, with an error in a change of 0.63 eV, where 0.5 was allowed and predicting no change gives 1.03", "least_change_taken_as_resolved": "0.65 eV"}}, "failed": {"barrier for electrons": "an error in a change of 1.63 eV, against a bar of 0.50 and 1.60 for predicting no change"}}, "known_limit": "Against 12 measured cases on GaN and SiC, ten of this method's conduction edges were within about 0.8 eV, as often high as low. MgO's was about 3 eV too low, and that of an oxide of Al and Ti 1.5 eV too high. So a change in the barrier for electrons between insulators was no better than predicting none.", "caveats": ["By our own rule, a cell is partly crystallised if its cations' strongest Bragg peak is over half a perfect crystal's. Glassy ones have 0.15 to 0.4 of it, and some lie between.", "The hybrid's gaps of these glasses can miss those of real films by about 2 eV either way. Silica's is 9.9 eV against a measured 8.9 (Afanas'ev and Stesmans, 2000), and MgO's barriers on GaN are 2.3 eV for holes and 0.1 for electrons, against a measured 1.2 and 2.8 (Supardan and colleagues, 2019)."], "quench_ps": 13.8, "partly_crystallised": false, "density_g_cm3": 3.215, "optical_permittivity_zz": 3.356, "gap_ev": {"r2scan": 3.997, "hse06": 4.981, "dielectric_dependent_pbe0": 6.154, "dielectric_dependent_pbe0_with_vibrations": 5.757}, "cations": {"Mg": {"anions_around": 4.758, "median_bond_angstrom": 2.03}, "Sc": {"anions_around": 5.455, "median_bond_angstrom": 2.083}}, "largest_force_left_ev_angstrom": 0.024, "structure_from_learned_potential": {"lattice_angstrom": [[11.366, 0.0, 0.0], [0.0, 11.366, 0.0], [0.0, 0.0, 11.366]], "sites_fractional": [["O", 0.8162, 0.4063, 0.8493], ["Sc", 0.2937, 0.525, 0.1812], ["O", 0.1798, 0.1561, 0.1062], ["O", 0.4227, 0.2971, 0.9835], ["Mg", 0.3247, 0.2534, 0.1622], ["O", 0.3983, 0.5644, 0.6237], ["Mg", 0.1404, 0.9832, 0.6942], ["O", 0.6525, 0.3009, 0.0833], ["Mg", 0.3637, 0.3829, 0.3969], ["O", 0.0911, 0.9208, 0.5326], ["O", 0.5243, 0.8973, 0.2305], ["O", 0.2996, 0.4103, 0.7692], ["Mg", 0.6837, 0.959, 0.2609], ["O", 0.1327, 0.1502, 0.6375], ["Mg", 0.5518, 0.1742, 0.9949], ["O", 0.4201, 0.0434, 0.9357], ["Mg", 0.6134, 0.2237, 0.2405], ["Mg", 0.6767, 0.5091, 0.8258], ["Mg", 0.8514, 0.7406, 0.7761], ["Mg", 0.3251, 0.9036, 0.8688], ["Sc", 0.2462, 0.7824, 0.1653], ["Sc", 0.4636, 0.6887, 0.9706], ["Sc", 0.4338, 0.3553, 0.6591], ["Mg", 0.5448, 0.8561, 0.4919], ["O", 0.9367, 0.6843, 0.9203], ["Mg", 0.9051, 0.5042, 0.5452], ["Sc", 0.0785, 0.3093, 0.0474], ["O", 0.2296, 0.385, 0.0989], ["Mg", 0.949, 0.9531, 0.3981], ["O", 0.9744, 0.5136, 0.3806], ["O", 0.6195, 0.5559, 0.9843], ["Mg", 0.1032, 0.188, 0.2825], ["O", 0.7323, 0.5434, 0.4762], ["O", 0.1534, 0.9949, 0.8794], ["Sc", 0.5693, 0.5838, 0.5834], ["O", 0.9929, 0.8608, 0.7365], ["Mg", 0.7281, 0.9745, 0.9253], ["Mg", 0.5357, 0.7334, 0.2787], ["O", 0.1408, 0.6197, 0.1581], ["O", 0.7524, 0.8963, 0.7714], ["O", 0.3021, 0.9188, 0.6973], ["O", 0.8571, 0.4798, 0.1109], ["Sc", 0.9989, 0.5962, 0.059], ["Mg", 0.804, 0.3455, 0.0129], ["O", 0.9331, 0.625, 0.6678], ["O", 0.8626, 0.0461, 0.5233], ["O", 0.6126, 0.0885, 0.3553], ["O", 0.3725, 0.8269, 0.4708], ["O", 0.1918, 0.6789, 0.6046], ["O", 0.8896, 0.7003, 0.1903], ["O", 0.9178, 0.2148, 0.0186], ["Mg", 0.1765, 0.2886, 0.7305], ["Sc", 0.7863, 0.6928, 0.3644], ["O", 0.6687, 0.1479, 0.8575], ["O", 0.6768, 0.2002, 0.6171], ["O", 0.8536, 0.9753, 0.2399], ["O", 0.1799, 0.763, 0.3387], ["Sc", 0.9683, 0.1945, 0.5712], ["O", 0.5393, 0.7499, 0.6168], ["Sc", 0.9699, 0.5019, 0.802], ["Sc", 0.7786, 0.2518, 0.7578], ["Mg", 0.0416, 0.6684, 0.3111], ["Sc", 0.0376, 0.7611, 0.5862], ["O", 0.2559, 0.2682, 0.3229], ["Sc", 0.2299, 0.5049, 0.6295], ["Sc", 0.8765, 0.4094, 0.2726], ["Mg", 0.9248, 0.8609, 0.1332], ["O", 0.3824, 0.6778, 0.2179], ["O", 0.3257, 0.0669, 0.4508], ["O", 0.608, 0.4258, 0.6898], ["O", 0.5052, 0.6224, 0.4135], ["O", 0.9122, 0.1383, 0.7506], ["O", 0.8987, 0.9659, 0.9835], ["O", 0.4621, 0.1474, 0.1753], ["Sc", 0.4328, 0.0378, 0.3053], ["O", 0.2937, 0.9461, 0.2316], ["Mg", 0.0088, 0.1167, 0.8968], ["Mg", 0.0327, 0.8654, 0.9159], ["Mg", 0.1491, 0.9993, 0.1543], ["Mg", 0.568, 0.1147, 0.7239], ["O", 0.2522, 0.5137, 0.362], ["O", 0.6769, 0.823, 0.3849], ["O", 0.5598, 0.9882, 0.6034], ["Mg", 0.3251, 0.6707, 0.3945], ["Sc", 0.6895, 0.3497, 0.5268], ["O", 0.7189, 0.3412, 0.3358], ["Mg", 0.2646, 0.1291, 0.9442], ["O", 0.4186, 0.186, 0.6879], ["O", 0.598, 0.8312, 0.9605], ["Mg", 0.1189, 0.4011, 0.3592], ["O", 0.2835, 0.3514, 0.551], ["O", 0.3806, 0.5399, 0.0121], ["O", 0.9363, 0.7632, 0.4304], ["Mg", 0.2205, 0.2013, 0.4898], ["Sc", 0.5893, 0.4896, 0.3358], ["O", 0.0727, 0.4277, 0.683], ["Mg", 0.6875, 0.0688, 0.5075], ["O", 0.0841, 0.0223, 0.3126], ["O", 0.4594, 0.4144, 0.2306], ["Sc", 0.5195, 0.4221, 0.0582], ["O", 0.8563, 0.342, 0.5965], ["O", 0.0553, 0.2573, 0.4391], ["Sc", 0.4977, 0.9418, 0.0614], ["O", 0.6952, 0.6595, 0.7576], ["Mg", 0.2919, 0.4081, 0.9368], ["Sc", 0.6019, 0.8031, 0.7697], ["Sc", 0.2158, 0.9227, 0.4057], ["O", 0.6637, 0.6187, 0.2377], ["Mg", 0.8729, 0.9803, 0.6869], ["O", 0.6652, 0.0403, 0.0804], ["Mg", 0.8376, 0.0841, 0.1013], ["Mg", 0.3889, 0.0349, 0.6047], ["O", 0.3577, 0.8226, 0.0245], ["O", 0.1453, 0.2426, 0.8914], ["O", 0.0172, 0.3263, 0.2216], ["Sc", 0.3559, 0.753, 0.6428], ["O", 0.0539, 0.4671, 0.9519], ["O", 0.0916, 0.8517, 0.0861], ["O", 0.5201, 0.3876, 0.4778], ["O", 0.4232, 0.7505, 0.8143], ["Mg", 0.7475, 0.6153, 0.0923]]}, "structure_after_r2scan": {"lattice_angstrom": [[11.146, -0.079, 0.095], [-0.079, 11.572, 0.098], [0.095, 0.098, 11.402]], "sites_fractional": [["O", 0.8138, 0.3926, 0.837], ["Sc", 0.2952, 0.5247, 0.1712], ["O", 0.181, 0.1546, 0.1047], ["O", 0.4147, 0.2749, 0.9806], ["Mg", 0.3241, 0.252, 0.156], ["O", 0.3784, 0.5843, 0.5726], ["Mg", 0.1318, 0.9825, 0.693], ["O", 0.6534, 0.2825, 0.0899], ["Mg", 0.3706, 0.3847, 0.3859], ["O", 0.0706, 0.9096, 0.5346], ["O", 0.5272, 0.9013, 0.2281], ["O", 0.3295, 0.4104, 0.756], ["Mg", 0.6856, 0.9626, 0.2748], ["O", 0.1425, 0.1437, 0.6351], ["Mg", 0.5569, 0.163, 0.0051], ["O", 0.4435, 0.0337, 0.9146], ["Mg", 0.604, 0.229, 0.2487], ["Mg", 0.6829, 0.5063, 0.8123], ["Mg", 0.8577, 0.7477, 0.8151], ["Mg", 0.3199, 0.9126, 0.8621], ["Sc", 0.2364, 0.7818, 0.1682], ["Sc", 0.4246, 0.6937, 0.9835], ["Sc", 0.4567, 0.3332, 0.6404], ["Mg", 0.5548, 0.8516, 0.5057], ["O", 0.8855, 0.7315, 0.9887], ["Mg", 0.8948, 0.5363, 0.5358], ["Sc", 0.07, 0.3282, 0.0443], ["O", 0.2309, 0.3868, 0.0936], ["Mg", 0.9411, 0.9911, 0.4029], ["O", 0.985, 0.4938, 0.3836], ["O", 0.6542, 0.4974, 0.9824], ["Mg", 0.1086, 0.1853, 0.2769], ["O", 0.7286, 0.5448, 0.4549], ["O", 0.1623, 0.0136, 0.8744], ["Sc", 0.556, 0.579, 0.5519], ["O", 0.9908, 0.8611, 0.7547], ["Mg", 0.7518, 0.0112, 0.9079], ["Mg", 0.539, 0.7363, 0.2545], ["O", 0.1435, 0.6204, 0.153], ["O", 0.7464, 0.9016, 0.7819], ["O", 0.2884, 0.9111, 0.6924], ["O", 0.8705, 0.4789, 0.1219], ["Sc", 0.9837, 0.6085, 0.073], ["Mg", 0.7892, 0.3681, 0.0123], ["O", 0.9273, 0.6129, 0.7029], ["O", 0.838, 0.0512, 0.5273], ["O", 0.6048, 0.091, 0.36], ["O", 0.3776, 0.8217, 0.481], ["O", 0.1807, 0.6644, 0.6436], ["O", 0.9199, 0.7108, 0.2287], ["O", 0.915, 0.2343, 0.0149], ["Mg", 0.225, 0.2621, 0.725], ["Sc", 0.7914, 0.6975, 0.3546], ["O", 0.6636, 0.1543, 0.8531], ["O", 0.6369, 0.2259, 0.6147], ["O", 0.8549, 0.9841, 0.2361], ["O", 0.1886, 0.7511, 0.349], ["Sc", 0.9953, 0.2394, 0.5957], ["O", 0.5605, 0.7333, 0.6256], ["Sc", 0.9734, 0.4675, 0.7875], ["Sc", 0.7662, 0.2516, 0.7462], ["Mg", 0.0499, 0.6515, 0.3314], ["Sc", 0.0325, 0.7506, 0.6106], ["O", 0.2634, 0.2655, 0.3194], ["Sc", 0.2377, 0.4907, 0.6305], ["Sc", 0.8851, 0.4023, 0.2741], ["Mg", 0.9169, 0.8553, 0.131], ["O", 0.3891, 0.6798, 0.1748], ["O", 0.3227, 0.0572, 0.4497], ["O", 0.6035, 0.4504, 0.6731], ["O", 0.5076, 0.6242, 0.3824], ["O", 0.9085, 0.1443, 0.7474], ["O", 0.9125, 0.9991, 0.9776], ["O", 0.46, 0.1416, 0.1722], ["Sc", 0.4298, 0.0326, 0.3028], ["O", 0.2898, 0.9369, 0.2395], ["Mg", 0.0126, 0.1359, 0.8962], ["Mg", 0.0397, 0.8963, 0.9256], ["Mg", 0.1508, 0.0003, 0.1578], ["Mg", 0.533, 0.0956, 0.76], ["O", 0.2564, 0.5099, 0.3505], ["O", 0.6839, 0.8269, 0.3871], ["O", 0.5505, 0.9868, 0.6178], ["Mg", 0.3319, 0.6603, 0.4083], ["Sc", 0.6954, 0.3618, 0.5117], ["O", 0.7179, 0.3424, 0.3305], ["Mg", 0.2765, 0.1387, 0.9467], ["O", 0.393, 0.1767, 0.6988], ["O", 0.5817, 0.7811, 0.9988], ["Mg", 0.1251, 0.3912, 0.3566], ["O", 0.2983, 0.3411, 0.5452], ["O", 0.3913, 0.5242, 0.9973], ["O", 0.9338, 0.699, 0.4729], ["Mg", 0.226, 0.1942, 0.4812], ["Sc", 0.6036, 0.4994, 0.3073], ["O", 0.0852, 0.3859, 0.6745], ["Mg", 0.6664, 0.0844, 0.5208], ["O", 0.0893, 0.024, 0.3186], ["O", 0.4674, 0.4116, 0.2216], ["Sc", 0.5213, 0.4045, 0.0476], ["O", 0.8526, 0.3608, 0.5979], ["O", 0.0581, 0.2477, 0.4381], ["Sc", 0.5075, 0.9301, 0.0572], ["O", 0.704, 0.6677, 0.8272], ["Mg", 0.2954, 0.3956, 0.9255], ["Sc", 0.6015, 0.7926, 0.784], ["Sc", 0.2094, 0.9139, 0.4108], ["O", 0.6755, 0.6339, 0.211], ["Mg", 0.8697, 0.9825, 0.6804], ["O", 0.6669, 0.0271, 0.0612], ["Mg", 0.8395, 0.0968, 0.1005], ["Mg", 0.3799, 0.0273, 0.6035], ["O", 0.3359, 0.8396, 0.0189], ["O", 0.1594, 0.2604, 0.8898], ["O", 0.0247, 0.3189, 0.2205], ["Sc", 0.3493, 0.7495, 0.648], ["O", 0.0411, 0.4888, 0.9447], ["O", 0.0897, 0.8601, 0.0884], ["O", 0.5235, 0.4007, 0.4667], ["O", 0.4178, 0.7576, 0.816], ["Mg", 0.7107, 0.6564, 0.0266]]}, "run_times": ["r²SCAN and HSE06 on the channel's crystal in our DFT code (4 atoms): 11 s on 16 vCPUs (Intel Xeon).", "melt, quench and vibrations of the glass with PET-MAD, 6 runs (121 atoms): 1,260 to 1,463 s each on 4 vCPUs (Intel Xeon).", "r²SCAN relaxation of the glass in our DFT code, 6 runs (121 atoms): 121 to 938 s each on 16 vCPUs (AMD EPYC).", "levels of the glass in our DFT code, once with HSE06 and twice with dielectric-dependent PBE0, 6 runs (121 atoms): 305 to 726 s each on 16 vCPUs (AMD EPYC, Intel Xeon).", "melt and quench of the insulator on the channel with PET-MAD, 10 runs (298 atoms): 990 to 1,847 s each on 16 vCPUs (AMD EPYC, Intel Xeon).", "r²SCAN relaxation of the stack in our DFT code, 10 runs (388 atoms): 405 to 812 s each on 16 vCPUs (AMD EPYC, Intel Xeon)."]}